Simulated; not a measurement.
{"material": "amorphous Tb₀.₉Hf₀.₁O₁.₅₅ on Ga₂AsP", "family": "amorphous insulators on silicon, germanium and other cubic channels", "design": {"channel": "Ga2AsP", "host": "Tb", "guest": "Hf", "share": 0.1, "nitrogen": 0}, "what": "one periodic stack of amorphous Tb₀.₉Hf₀.₁O₁.₅₅ and Ga₂AsP(001), with two interfaces", "formula": "Ga48Hf5Tb42As20O85P20", "method": "A stack is periodic, with two abrupt interfaces on Ga₂AsP(001), and has no native oxide, interlayer, hydrogen or fixed charge. Both of the channel's faces end in Ga. The insulator has just enough extra anions to take the electrons of the faces' cut bonds. The channel is an unstrained, ordered cell of eight atoms, and not a random alloy. The insulator was melted and quenched between the faces by the learned potential PET-MAD, with every mass set to 25 u, under restraints that keep the channel whole, its back bonds free of anions, the anions apart and the film unpolarised. Then r²SCAN relaxed it for up to about eight steps at one k-point, with the channel's inner planes held, and lined up the two sides by the potentials at their atoms. The insulator's edges are medians over 6 cells of the glass alone, which PET-MAD quenched and r²SCAN relaxed. They are from PBE0 with 1/ε∞ of exact exchange, in one snapshot of PET-MAD's zero-point and 300 K vibrations. The channel's edges are HSE06's at r²SCAN's lattice, with the valence edge raised as spin–orbit coupling raises r²SCAN's. The code is our DFT code, but for the channel's lattice and spin–orbit shift and the glass's ε∞, which are VASP's.", "check_against_measurements": {"summary": "This method failed its check, against internal photoemission from one group on 12 channels and photoemission from seven groups on silicon. Between channels, a change in the insulator's conduction edge over the channel's valence edge was 0.68 eV off (root mean square), where 0.5 was allowed and predicting no change gives 0.70. A change of insulator was 0.69 eV off for electrons, against 0.64, and 0.87 for holes, against 0.92. Without silica, both were about twice as far off as predicting no change. Against internal photoemission, the conduction edges of insulators other than silica lay 0.5 eV too low on silicon, on average, and 0.5 eV too high on germanium. Barriers for holes were 0.7 eV too high on average, and Al₂O₃'s and HfO₂'s on silicon 0.9 to 2.3 eV too high. Nine of the alloy channels weren't compared, SiGe among them. The channel's gap, which the barrier for electrons subtracts, is unchecked, as are the density, the permittivity and the bonds.", "properties": {}}, "known_limit": "Where our DFT code holds a lanthanide's 4f shell in the core, it uses pslibrary's PAW files with an added f projector. That projector was set by agreement with VASP, so a repeat in VASP isn't wholly independent.", "caveats": ["The potential feels no long-range field, and it sets where the ions near the interface end up, and so the interface's dipole. Melting eight pairs again in r²SCAN moved their mean barriers by up to 0.7 eV, and the standard errors leave that out.", "A stack has a gap if r²SCAN gives it over 0.3 eV at its one k-point. The others are averaged in, and the mean is unsound if they are the majority.", "The learned potential treated Tb as Y. DFT has Tb with its 4f shell in the core, so the edges leave out any 4f levels.", "By our own rule, a cell is partly crystallised if its cations' strongest Bragg peak is over half a perfect crystal's. Glassy ones have 0.15 to 0.4 of it, and some lie between.", "The hybrid's gaps of these glasses can miss those of real films by about 2 eV either way. Silica's is 9.9 eV against a measured 8.9 (Afanas'ev and Stesmans, 2000)."], "this_stack": {"electron_barrier_ev": 1.703, "hole_barrier_ev": 2.19, "r2scan_gap_at_one_k_point_ev": 2.063}, "mean_of_all_stacks": {"electron_barrier_ev": 1.497, "hole_barrier_ev": 2.395, "percent_with_a_gap": 100.0}, "partly_crystallised": false, "strongest_bragg_peak_of_the_cations": 0.284, "mean_atom_of_the_channel_faces": {"bonds_to_insulator_anions": 2.0, "bonds_to_insulator_cations": 0.0, "bonds_along_the_face": 0.0, "share_with_under_four_bonds": 0.0}, "largest_force_left_ev_angstrom": 0.064, "quench_ps": 13.8, "structure_from_learned_potential": {"lattice_angstrom": [[11.115, 0.0, 0.0], [0.0, 11.115, 0.0], [0.0, 0.0, 32.106]], "sites_fractional": [["Ga", 0.9852, 0.9727, 0.4438], ["Ga", 0.2683, 0.2655, 0.4256], ["Ga", 0.9924, 0.4936, 0.4244], ["Ga", 0.26, 0.8021, 0.4364], ["Ga", 0.4934, 0.9939, 0.44], ["Ga", 0.7628, 0.2818, 0.4324], ["Ga", 0.4772, 0.4964, 0.4333], ["Ga", 0.7674, 0.7539, 0.4367], ["P", 0.1319, 0.3793, 0.3867], ["As", 0.3857, 0.1209, 0.3883], ["P", 0.1208, 0.8892, 0.391], ["As", 0.3659, 0.6412, 0.3931], ["P", 0.6242, 0.3886, 0.3893], ["As", 0.8725, 0.1192, 0.3977], ["P", 0.6259, 0.8731, 0.397], ["As", 0.8742, 0.6315, 0.3858], ["Ga", 0.002, 0.2445, 0.3484], ["Ga", 0.2468, 0.0038, 0.3461], ["Ga", 0.0105, 0.7555, 0.346], ["Ga", 0.2503, 0.509, 0.3455], ["Ga", 0.5093, 0.2542, 0.3462], ["Ga", 0.7448, 0.9997, 0.3498], ["Ga", 0.507, 0.7517, 0.3486], ["Ga", 0.7456, 0.5029, 0.3445], ["P", 0.125, 0.125, 0.3029], ["As", 0.375, 0.375, 0.3029], ["P", 0.125, 0.625, 0.3029], ["As", 0.375, 0.875, 0.3029], ["P", 0.625, 0.125, 0.3029], ["As", 0.875, 0.375, 0.3029], ["P", 0.625, 0.625, 0.3029], ["As", 0.875, 0.875, 0.3029], ["Ga", 0.0044, 0.0, 0.2597], ["Ga", 0.2456, 0.25, 0.2597], ["Ga", 0.0044, 0.5, 0.2597], ["Ga", 0.2456, 0.75, 0.2597], ["Ga", 0.5044, 0.0, 0.2597], ["Ga", 0.7456, 0.25, 0.2597], ["Ga", 0.5044, 0.5, 0.2597], ["Ga", 0.7456, 0.75, 0.2597], ["P", 0.125, 0.375, 0.2164], ["As", 0.375, 0.125, 0.2164], ["P", 0.125, 0.875, 0.2164], ["As", 0.375, 0.625, 0.2164], ["P", 0.625, 0.375, 0.2164], ["As", 0.875, 0.125, 0.2164], ["P", 0.625, 0.875, 0.2164], ["As", 0.875, 0.625, 0.2164], ["Ga", 0.0044, 0.25, 0.1731], ["Ga", 0.2456, 0.0, 0.1731], ["Ga", 0.0044, 0.75, 0.1731], ["Ga", 0.2456, 0.5, 0.1731], ["Ga", 0.5044, 0.25, 0.1731], ["Ga", 0.7456, 0.0, 0.1731], ["Ga", 0.5044, 0.75, 0.1731], ["Ga", 0.7456, 0.5, 0.1731], ["P", 0.125, 0.125, 0.1298], ["As", 0.375, 0.375, 0.1298], ["P", 0.125, 0.625, 0.1298], ["As", 0.375, 0.875, 0.1298], ["P", 0.625, 0.125, 0.1298], ["As", 0.875, 0.375, 0.1298], ["P", 0.625, 0.625, 0.1298], ["As", 0.875, 0.875, 0.1298], ["Ga", 0.9997, 0.0051, 0.085], ["Ga", 0.2489, 0.2469, 0.0854], ["Ga", 0.0081, 0.4996, 0.0813], ["Ga", 0.2392, 0.7524, 0.0855], ["Ga", 0.5055, 0.9944, 0.086], ["Ga", 0.7551, 0.244, 0.0878], ["Ga", 0.5035, 0.5022, 0.0883], ["Ga", 0.7521, 0.744, 0.0845], ["P", 0.142, 0.3716, 0.0364], ["As", 0.3715, 0.1125, 0.0421], ["P", 0.1091, 0.8741, 0.041], ["As", 0.3794, 0.632, 0.0441], ["P", 0.6291, 0.3683, 0.05], ["As", 0.8865, 0.1416, 0.0382], ["P", 0.6304, 0.8717, 0.0418], ["As", 0.8747, 0.6244, 0.0332], ["Ga", 0.0305, 0.2518, 0.9857], ["Ga", 0.2147, 0.013, 0.9996], ["Ga", 0.9791, 0.7821, 0.9872], ["Ga", 0.3152, 0.4615, 0.002], ["Ga", 0.5241, 0.2309, 0.0082], ["Ga", 0.7527, 0.0045, 0.003], ["Ga", 0.521, 0.7382, 0.9977], ["Ga", 0.7138, 0.5002, 0.0015], ["O", 0.7391, 0.5066, 0.6581], ["O", 0.7542, 0.749, 0.8882], ["Hf", 0.5128, 0.4657, 0.9336], ["O", 0.3006, 0.8542, 0.7469], ["Tb", 0.5684, 0.0318, 0.5585], ["Tb", 0.8181, 0.9347, 0.9003], ["Tb", 0.125, 0.4869, 0.9185], ["O", 0.7013, 0.4255, 0.9488], ["O", 0.4879, 0.4003, 0.7017], ["O", 0.1635, 0.6598, 0.5712], ["Tb", 0.7242, 0.2315, 0.9198], ["Tb", 0.6039, 0.7334, 0.8415], ["O", 0.6395, 0.7455, 0.7319], ["Tb", 0.3225, 0.8686, 0.821], ["Tb", 0.2916, 0.2315, 0.8452], ["O", 0.974, 0.9088, 0.8632], ["Tb", 0.7785, 0.6561, 0.6975], ["Tb", 0.2798, 0.7404, 0.9308], ["O", 0.1049, 0.3915, 0.7128], ["Tb", 0.7912, 0.5551, 0.895], ["O", 0.5875, 0.5943, 0.9789], ["Tb", 0.9772, 0.0493, 0.5654], ["Tb", 0.7778, 0.8685, 0.6047], ["O", 0.9407, 0.5982, 0.7282], ["Tb", 0.9073, 0.5064, 0.7927], ["Tb", 0.9228, 0.4086, 0.689], ["O", 0.1658, 0.1009, 0.567], ["O", 0.8189, 0.3041, 0.6339], ["O", 0.5214, 0.0258, 0.7285], ["Tb", 0.0779, 0.3579, 0.5042], ["Tb", 0.0029, 0.7364, 0.5102], ["O", 0.1114, 0.1216, 0.8399], ["O", 0.9288, 0.3603, 0.5436], ["O", 0.9509, 0.2967, 0.7938], ["O", 0.9676, 0.852, 0.5704], ["O", 0.9021, 0.3679, 0.4485], ["O", 0.1934, 0.2146, 0.4739], ["Tb", 0.3288, 0.7628, 0.6157], ["Hf", 0.1125, 0.2653, 0.7557], ["O", 0.4673, 0.7998, 0.9489], ["O", 0.4773, 0.5521, 0.4877], ["O", 0.4052, 0.1673, 0.5428], ["Tb", 0.1079, 0.7154, 0.7451], ["O", 0.2915, 0.0403, 0.6683], ["Tb", 0.2801, 0.533, 0.8097], ["O", 0.828, 0.0568, 0.772], ["O", 0.1694, 0.3307, 0.8863], ["O", 0.4339, 0.3828, 0.8076], ["O", 0.6273, 0.1221, 0.9772], ["O", 0.323, 0.531, 0.9478], ["O", 0.7725, 0.0546, 0.581], ["O", 0.1897, 0.3544, 0.8008], ["O", 0.9823, 0.3534, 0.9444], ["O", 0.4453, 0.792, 0.6675], ["O", 0.2221, 0.4348, 0.5418], ["Tb", 0.5029, 0.9806, 0.6606], ["Tb", 0.3204, 0.1512, 0.6088], ["Tb", 0.5955, 0.6616, 0.5336], ["O", 0.2848, 0.5862, 0.7389], ["Tb", 0.0923, 0.9695, 0.6817], ["O", 0.2926, 0.5675, 0.6395], ["Tb", 0.435, 0.7199, 0.7322], ["O", 0.7056, 0.9501, 0.6648], ["Hf", 0.8001, 0.2334, 0.758], ["O", 0.1272, 0.8307, 0.8018], ["O", 0.7877, 0.3521, 0.8695], ["O", 0.9103, 0.625, 0.5566], ["O", 0.1162, 0.1174, 0.9687], ["O", 0.0744, 0.713, 0.9455], ["O", 0.6475, 0.0568, 0.8928], ["Tb", 0.1426, 0.0236, 0.9023], ["O", 0.1376, 0.8006, 0.6455], ["O", 0.5613, 0.5594, 0.8836], ["Tb", 0.6189, 0.3372, 0.658], ["O", 0.73, 0.6511, 0.4794], ["O", 0.3548, 0.9203, 0.4626], ["O", 0.0516, 0.9995, 0.496], ["O", 0.8662, 0.7277, 0.6414], ["O", 0.8956, 0.8379, 0.4606], ["Hf", 0.1873, 0.4763, 0.6029], ["O", 0.6398, 0.8414, 0.5596], ["Tb", 0.5038, 0.2757, 0.4984], ["O", 0.0821, 0.6017, 0.7997], ["Tb", 0.9824, 0.2727, 0.8676], ["O", 0.6825, 0.4971, 0.5549], ["O", 0.9739, 0.54, 0.8748], ["O", 0.8929, 0.1302, 0.9033], ["Tb", 0.8142, 0.1258, 0.657], ["O", 0.2184, 0.8515, 0.8791], ["O", 0.3281, 0.0954, 0.8924], ["Tb", 0.2966, 0.6068, 0.5175], ["O", 0.3914, 0.0838, 0.8031], ["O", 0.6448, 0.2325, 0.7975], ["O", 0.6883, 0.3165, 0.4828], ["O", 0.3015, 0.2523, 0.7336], ["O", 0.4181, 0.9557, 0.5952], ["O", 0.7372, 0.5653, 0.8246], ["Tb", 0.6117, 0.4039, 0.8382], ["O", 0.4164, 0.681, 0.5605], ["Tb", 0.6965, 0.9332, 0.7402], ["Tb", 0.2937, 0.4302, 0.6941], ["Tb", 0.0084, 0.9851, 0.7947], ["O", 0.9728, 0.034, 0.6346], ["O", 0.3921, 0.3558, 0.4496], ["O", 0.5398, 0.3196, 0.8975], ["Tb", 0.493, 0.2703, 0.7525], ["O", 0.0238, 0.5419, 0.4796], ["O", 0.4812, 0.8927, 0.8632], ["O", 0.5504, 0.0816, 0.4844], ["O", 0.9275, 0.2177, 0.7103], ["Tb", 0.8085, 0.4737, 0.5015], ["O", 0.4236, 0.6983, 0.8053], ["O", 0.8584, 0.9, 0.9688], ["O", 0.2698, 0.9335, 0.9539], ["O", 0.6789, 0.2154, 0.7078], ["O", 0.7961, 0.4149, 0.744], ["O", 0.4359, 0.3536, 0.9812], ["Tb", 0.8381, 0.4729, 0.5962], ["O", 0.1236, 0.0829, 0.7463], ["O", 0.5324, 0.1685, 0.6253], ["O", 0.2467, 0.3284, 0.6303], ["O", 0.2275, 0.6113, 0.8741], ["O", 0.0232, 0.5182, 0.6276], ["O", 0.6624, 0.8939, 0.8057], ["Hf", 0.0208, 0.7098, 0.6095], ["Tb", 0.4626, 0.9883, 0.9233], ["Tb", 0.248, 0.0575, 0.5085], ["O", 0.1901, 0.7405, 0.4835], ["Tb", 0.3217, 0.0473, 0.7377], ["O", 0.9904, 0.8732, 0.7291], ["Tb", 0.5778, 0.0497, 0.8289], ["Tb", 0.0659, 0.7265, 0.8573]]}, "structure_after_r2scan": {"lattice_angstrom": [[11.115, 0.0, 0.0], [0.0, 11.115, 0.0], [0.0, 0.0, 32.106]], "sites_fractional": [["Ga", 0.9766, 0.982, 0.442], ["Ga", 0.2722, 0.2675, 0.4228], ["Ga", 0.9959, 0.4785, 0.4292], ["Ga", 0.2479, 0.7958, 0.4361], ["Ga", 0.4853, 0.9795, 0.4367], ["Ga", 0.7451, 0.2858, 0.4331], ["Ga", 0.4733, 0.5039, 0.4319], ["Ga", 0.7721, 0.747, 0.437], ["P", 0.1268, 0.3714, 0.3859], ["As", 0.3885, 0.1201, 0.3869], ["P", 0.1157, 0.8927, 0.3907], ["As", 0.357, 0.6422, 0.3914], ["P", 0.6161, 0.3927, 0.3885], ["As", 0.8613, 0.1243, 0.3972], ["P", 0.6242, 0.8627, 0.3964], ["As", 0.8847, 0.6254, 0.3881], ["Ga", 0.9964, 0.2405, 0.348], ["Ga", 0.2452, 0.0028, 0.3461], ["Ga", 0.0098, 0.755, 0.3464], ["Ga", 0.2457, 0.5053, 0.3457], ["Ga", 0.51, 0.2546, 0.3453], ["Ga", 0.742, 0.997, 0.35], ["Ga", 0.5037, 0.7483, 0.348], ["Ga", 0.7482, 0.5044, 0.3458], ["P", 0.125, 0.125, 0.3029], ["As", 0.375, 0.375, 0.3029], ["P", 0.125, 0.625, 0.3029], ["As", 0.375, 0.875, 0.3029], ["P", 0.625, 0.125, 0.3029], ["As", 0.875, 0.375, 0.3029], ["P", 0.625, 0.625, 0.3029], ["As", 0.875, 0.875, 0.3029], ["Ga", 0.0044, 0.0, 0.2597], ["Ga", 0.2456, 0.25, 0.2597], ["Ga", 0.0044, 0.5, 0.2597], ["Ga", 0.2456, 0.75, 0.2597], ["Ga", 0.5044, 0.0, 0.2597], ["Ga", 0.7456, 0.25, 0.2597], ["Ga", 0.5044, 0.5, 0.2597], ["Ga", 0.7456, 0.75, 0.2597], ["P", 0.125, 0.375, 0.2164], ["As", 0.375, 0.125, 0.2164], ["P", 0.125, 0.875, 0.2164], ["As", 0.375, 0.625, 0.2164], ["P", 0.625, 0.375, 0.2164], ["As", 0.875, 0.125, 0.2164], ["P", 0.625, 0.875, 0.2164], ["As", 0.875, 0.625, 0.2164], ["Ga", 0.0044, 0.25, 0.1731], ["Ga", 0.2456, 0.0, 0.1731], ["Ga", 0.0044, 0.75, 0.1731], ["Ga", 0.2456, 0.5, 0.1731], ["Ga", 0.5044, 0.25, 0.1731], ["Ga", 0.7456, 0.0, 0.1731], ["Ga", 0.5044, 0.75, 0.1731], ["Ga", 0.7456, 0.5, 0.1731], ["P", 0.125, 0.125, 0.1298], ["As", 0.375, 0.375, 0.1298], ["P", 0.125, 0.625, 0.1298], ["As", 0.375, 0.875, 0.1298], ["P", 0.625, 0.125, 0.1298], ["As", 0.875, 0.375, 0.1298], ["P", 0.625, 0.625, 0.1298], ["As", 0.875, 0.875, 0.1298], ["Ga", 0.0006, 0.0047, 0.0855], ["Ga", 0.2484, 0.2466, 0.0855], ["Ga", 0.0091, 0.4992, 0.0813], ["Ga", 0.2397, 0.7509, 0.0858], ["Ga", 0.5059, 0.9939, 0.0866], ["Ga", 0.7554, 0.2437, 0.0882], ["Ga", 0.5041, 0.5014, 0.0887], ["Ga", 0.7526, 0.7426, 0.0849], ["P", 0.1408, 0.3707, 0.0369], ["As", 0.3712, 0.1106, 0.0428], ["P", 0.1094, 0.8719, 0.0424], ["As", 0.3772, 0.6267, 0.0449], ["P", 0.6286, 0.3674, 0.0508], ["As", 0.8866, 0.1406, 0.0392], ["P", 0.6288, 0.8691, 0.0433], ["As", 0.8738, 0.6218, 0.0338], ["Ga", 0.0279, 0.2496, 0.9868], ["Ga", 0.2139, 0.0105, 0.0012], ["Ga", 0.9797, 0.7801, 0.9893], ["Ga", 0.3148, 0.457, 0.002], ["Ga", 0.5249, 0.2286, 0.0095], ["Ga", 0.7514, 0.0028, 0.0055], ["Ga", 0.5197, 0.7319, 0.0001], ["Ga", 0.7127, 0.497, 0.0018], ["O", 0.7355, 0.529, 0.6725], ["O", 0.7471, 0.7491, 0.8894], ["Hf", 0.5113, 0.46, 0.9338], ["O", 0.2948, 0.8369, 0.7473], ["Tb", 0.5624, 0.0174, 0.5506], ["Tb", 0.8122, 0.9316, 0.9044], ["Tb", 0.12, 0.4858, 0.92], ["O", 0.6995, 0.4222, 0.9492], ["O", 0.4723, 0.402, 0.7092], ["O", 0.1718, 0.6536, 0.5726], ["Tb", 0.7265, 0.2304, 0.9203], ["Tb", 0.5925, 0.7317, 0.8421], ["O", 0.6362, 0.75, 0.7322], ["Tb", 0.3151, 0.8623, 0.8203], ["Tb", 0.2849, 0.2264, 0.8442], ["O", 0.9681, 0.91, 0.8666], ["Tb", 0.8039, 0.7037, 0.6992], ["Tb", 0.2807, 0.7372, 0.9299], ["O", 0.0862, 0.3884, 0.717], ["Tb", 0.7823, 0.5552, 0.8961], ["O", 0.587, 0.5902, 0.9798], ["Tb", 0.951, 0.0953, 0.5554], ["Tb", 0.785, 0.8856, 0.6016], ["O", 0.9269, 0.5948, 0.7355], ["Tb", 0.9045, 0.5125, 0.799], ["Tb", 0.8993, 0.4155, 0.6968], ["O", 0.1493, 0.143, 0.5595], ["O", 0.7967, 0.3276, 0.6365], ["O", 0.4955, 0.048, 0.7249], ["Tb", 0.1143, 0.3233, 0.5131], ["Tb", 0.9766, 0.7145, 0.5046], ["O", 0.1149, 0.1137, 0.8442], ["O", 0.9371, 0.2897, 0.5381], ["O", 0.9459, 0.218, 0.7969], ["O", 0.9581, 0.8393, 0.562], ["O", 0.8758, 0.3774, 0.4469], ["O", 0.2306, 0.2025, 0.4739], ["Tb", 0.3275, 0.7651, 0.6148], ["Hf", 0.0967, 0.2516, 0.755], ["O", 0.4642, 0.7959, 0.9525], ["O", 0.4792, 0.5738, 0.4836], ["O", 0.4016, 0.1567, 0.5422], ["Tb", 0.1054, 0.7151, 0.7454], ["O", 0.2693, 0.0423, 0.665], ["Tb", 0.2687, 0.5239, 0.811], ["O", 0.8173, 0.0288, 0.7662], ["O", 0.1698, 0.3284, 0.8882], ["O", 0.419, 0.3637, 0.8104], ["O", 0.6298, 0.1205, 0.9797], ["O", 0.3204, 0.5267, 0.9483], ["O", 0.7462, 0.0685, 0.5749], ["O", 0.1517, 0.3492, 0.8038], ["O", 0.9774, 0.3508, 0.9459], ["O", 0.4353, 0.803, 0.6697], ["O", 0.2399, 0.4295, 0.5484], ["Tb", 0.4924, 0.9913, 0.6571], ["Tb", 0.3104, 0.1627, 0.6077], ["Tb", 0.5995, 0.6575, 0.5315], ["O", 0.2709, 0.5792, 0.7413], ["Tb", 0.0686, 0.9699, 0.6739], ["O", 0.295, 0.5696, 0.6446], ["Tb", 0.4314, 0.7033, 0.7304], ["O", 0.6955, 0.9583, 0.6631], ["Hf", 0.7924, 0.2098, 0.7601], ["O", 0.1095, 0.8403, 0.8], ["O", 0.7876, 0.3509, 0.8675], ["O", 0.9239, 0.5914, 0.555], ["O", 0.1156, 0.1155, 0.971], ["O", 0.0752, 0.7126, 0.9477], ["O", 0.6445, 0.051, 0.8969], ["Tb", 0.143, 0.0216, 0.9047], ["O", 0.1328, 0.8142, 0.6362], ["O", 0.5555, 0.5546, 0.8841], ["Tb", 0.5995, 0.3531, 0.6615], ["O", 0.768, 0.6487, 0.4843], ["O", 0.3485, 0.9109, 0.4614], ["O", 0.04, 0.0299, 0.4926], ["O", 0.8523, 0.715, 0.6304], ["O", 0.8896, 0.8487, 0.4589], ["Hf", 0.1875, 0.484, 0.607], ["O", 0.6442, 0.8372, 0.5579], ["Tb", 0.4854, 0.2542, 0.492], ["O", 0.0823, 0.607, 0.802], ["Tb", 0.9845, 0.2683, 0.8667], ["O", 0.6829, 0.501, 0.5597], ["O", 0.968, 0.5401, 0.8753], ["O", 0.8935, 0.129, 0.904], ["Tb", 0.7971, 0.1407, 0.6553], ["O", 0.2101, 0.8498, 0.8792], ["O", 0.3366, 0.0947, 0.8929], ["Tb", 0.293, 0.604, 0.5168], ["O", 0.3705, 0.0629, 0.8028], ["O", 0.6341, 0.2128, 0.7986], ["O", 0.6737, 0.307, 0.4853], ["O", 0.2802, 0.2413, 0.7382], ["O", 0.4092, 0.9574, 0.5935], ["O", 0.7302, 0.5685, 0.827], ["Tb", 0.607, 0.3978, 0.8365], ["O", 0.4173, 0.6819, 0.5592], ["Tb", 0.6594, 0.9403, 0.7406], ["Tb", 0.2771, 0.4224, 0.6979], ["Tb", 0.994, 0.0016, 0.8019], ["O", 0.9442, 0.0353, 0.6259], ["O", 0.3797, 0.3727, 0.4492], ["O", 0.5434, 0.3159, 0.8973], ["Tb", 0.4823, 0.2482, 0.7517], ["O", 0.0435, 0.5057, 0.484], ["O", 0.467, 0.8807, 0.8691], ["O", 0.5445, 0.0645, 0.4811], ["O", 0.9127, 0.2109, 0.7089], ["Tb", 0.8232, 0.4404, 0.5113], ["O", 0.4177, 0.6885, 0.8053], ["O", 0.8574, 0.8978, 0.9721], ["O", 0.2686, 0.932, 0.955], ["O", 0.6676, 0.2252, 0.7092], ["O", 0.809, 0.3904, 0.7584], ["O", 0.4353, 0.349, 0.9818], ["Tb", 0.8169, 0.5148, 0.6089], ["O", 0.1013, 0.0658, 0.7437], ["O", 0.5036, 0.1919, 0.6333], ["O", 0.2335, 0.331, 0.6347], ["O", 0.2218, 0.6099, 0.8749], ["O", 0.0231, 0.528, 0.6304], ["O", 0.6256, 0.9009, 0.806], ["Hf", 0.0211, 0.7125, 0.6027], ["Tb", 0.4616, 0.9853, 0.9286], ["Tb", 0.2393, 0.0404, 0.5093], ["O", 0.1744, 0.7394, 0.4836], ["Tb", 0.297, 0.031, 0.7346], ["O", 0.9719, 0.833, 0.7095], ["Tb", 0.5504, 0.05, 0.8361], ["Tb", 0.0596, 0.7293, 0.8579]]}, "definitions": "The barrier for holes is the channel's valence edge less the insulator's, and that for electrons is the insulator's conduction edge less the channel's. By our own rule, the glass's valence edge passes over one filled level for every 20 anions, which in oxides usually puts it 0.2 to 0.7 eV under the highest, and with nitrogen can put it further. Its conduction edge passes over up to as many empty levels that are spread over fewer than ten atoms.", "run_times": ["r²SCAN and HSE06 on the channel's crystal in our DFT code (8 atoms): 49 s on 16 vCPUs (AMD EPYC).", "melt, quench and vibrations of the glass with PET-MAD, 6 runs (97 atoms): 772 to 885 s each on 4 vCPUs (Intel Xeon).", "r²SCAN relaxation of the glass in our DFT code, 6 runs (97 atoms): 144 to 736 s each on 16 vCPUs (AMD EPYC, Intel Xeon).", "levels of the glass in our DFT code, once with HSE06 and twice with dielectric-dependent PBE0, 6 runs (97 atoms): 218 to 543 s each on 16 vCPUs (AMD EPYC, Intel Xeon).", "melt and quench of the insulator on the channel with PET-MAD, 10 runs (220 atoms): 652 to 1,135 s each on 16 vCPUs (AMD EPYC, Intel Xeon).", "r²SCAN relaxation of the stack in our DFT code, 10 runs (220 atoms): 231 to 627 s each on 16 vCPUs (AMD EPYC, Intel Xeon)."]}